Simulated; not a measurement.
{"material": "amorphous Si₇₁P₁₅Al₁₄ oxide", "nominal_atomic_percent": {"Al": 4.66, "O": 66.72, "P": 4.99, "Si": 23.63}, "how_its_cells_were_made": "The learned potential PET-MAD-S 1.6 cooled 6 melts of about 102 atoms (starting temperature 4300 to 4500 K) at 94 to 99 K/ps, with its pressure corrected to DFT's, to 45% of their starting temperature, and then to 300 K in a few ps. VASP, in r²SCAN+rVV10 without spin, then relaxed each glass's atoms and volume at 0 K. Springs kept the hot anions from pairing. So fast a quench leaves more disorder than a real glass has, and the composition may really crystallise or unmix.", "cell": "Number 5 of 6. One cell's values scatter about the glass's.", "atoms_in_the_cell": {"Al": 4, "O": 69, "P": 6, "Si": 24}, "structure": {"method": "A learned potential's quench, last relaxed in r²SCAN+rVV10 by our DFT code.", "cubic_cell_side_angstrom": 11.758, "positions_angstrom": {"Al": [[10.44, 10.44, 8.49], [9.99, 3.66, 3.03], [1.05, 7.95, 2.61], [8.08, 6.78, 0.53]], "O": [[1.34, 10.75, 11.66], [9.4, 4.84, 9.59], [2.19, 1.05, 9.14], [11.16, 4.06, 1.78], [0.06, 6.8, 1.8], [1.03, 7.88, 4.32], [6.19, 8.09, 4.63], [11.04, 0.34, 8.83], [1.67, 1.43, 1.92], [9.1, 11.33, 7.43], [11.01, 11.58, 1.42], [4.65, 0.83, 5.78], [10.71, 2.26, 7.0], [7.01, 3.68, 9.34], [1.06, 10.98, 6.12], [4.69, 10.26, 4.72], [6.84, 6.01, 11.41], [2.64, 7.43, 1.96], [3.54, 9.22, 0.4], [3.6, 7.82, 4.92], [4.35, 5.43, 10.64], [11.72, 2.89, 9.36], [6.19, 2.27, 7.29], [7.8, 9.59, 6.08], [6.1, 0.44, 3.57], [3.58, 10.96, 10.26], [8.47, 8.23, 11.53], [9.21, 2.27, 9.22], [9.1, 1.41, 0.5], [11.22, 6.65, 7.07], [8.81, 7.84, 4.3], [1.94, 8.67, 6.77], [4.57, 0.5, 8.46], [9.98, 8.94, 7.56], [7.71, 6.62, 2.23], [0.48, 9.88, 8.39], [3.47, 0.5, 3.44], [11.69, 4.35, 5.99], [10.21, 2.99, 4.63], [8.48, 3.23, 2.37], [8.65, 6.64, 7.26], [2.85, 10.59, 7.92], [8.68, 10.58, 0.67], [10.9, 9.25, 0.22], [5.24, 4.51, 1.17], [4.83, 7.15, 0.81], [1.15, 4.95, 8.23], [4.58, 2.83, 11.02], [9.86, 5.58, 3.1], [3.6, 11.74, 1.03], [9.83, 5.97, 0.28], [0.08, 5.19, 10.61], [8.34, 3.64, 11.51], [7.92, 5.52, 4.84], [10.3, 7.14, 9.48], [7.55, 10.02, 3.52], [6.54, 2.16, 0.95], [4.61, 8.81, 2.62], [9.51, 10.13, 9.93], [4.09, 2.26, 1.85], [6.68, 4.82, 7.03], [9.24, 4.18, 6.63], [4.55, 3.89, 8.55], [1.89, 6.17, 6.07], [6.59, 11.41, 7.18], [2.34, 3.83, 10.18], [0.9, 9.59, 2.15], [8.08, 0.19, 5.26], [8.76, 0.43, 2.78]], "P": [[3.07, 1.09, 2.04], [3.85, 8.13, 1.45], [10.46, 3.42, 6.06], [1.42, 10.11, 7.23], [3.16, 11.74, 8.95], [7.97, 11.07, 6.54]], "Si": [[5.46, 0.85, 7.17], [10.82, 5.62, 1.64], [2.07, 7.69, 5.49], [9.38, 9.52, 11.37], [10.7, 1.84, 8.68], [2.92, 10.7, 11.72], [8.09, 5.37, 6.46], [5.35, 5.75, 0.11], [0.63, 5.59, 6.87], [8.5, 6.4, 3.6], [10.37, 5.83, 10.4], [5.13, 2.93, 0.79], [9.43, 0.07, 1.32], [8.1, 2.6, 0.95], [0.89, 4.16, 9.61], [0.14, 10.3, 0.94], [8.5, 3.54, 9.91], [3.93, 3.97, 10.06], [6.08, 3.69, 8.04], [7.61, 11.62, 3.71], [4.74, 8.71, 4.27], [7.62, 8.86, 4.63], [10.01, 7.42, 7.86], [4.72, 0.07, 4.36]]}}, "density": {"method": "The volume that VASP's r²SCAN+rVV10 gave after the learned potential's quench.", "known_error": "It was 4% from the measured density (root mean square) in 45 oxide glasses and dense films.", "caution": "Some of these results are doubtful; see the notes after them.", "g_per_cm3": 2.12, "notes_on_the_results": {"caution": ["In this cell, 10% of the volume lies over 2.2 Å from any atom, where another cell of this glass has 2%. Such holes can put the density, the conductivity and the dielectric constants far under a dense film's."]}}, "thermal_conductivity": {"method": "Calculated by the harmonic theory of Allen and Feldman, in r²SCAN+rVV10 without spin, by our plane-wave PAW DFT code. That relaxed the cell's atoms again at its volume, to 0.003 eV/Å, and found its force constants by perturbation theory, at 500 eV and Γ. They were interpolated to 4×4×4 wavevectors, with the long-ranged forces of the Born charges. A mode's diffusivity sums its couplings to the others by the heat flux, and we gave that sum's delta function a Gaussian's standard deviation of 1.5 meV, which is four spacings of the lower half of the modes. The modes have Bose–Einstein statistics, and the structure is frozen at every temperature. Anharmonicity, the long free paths of sound waves, any electrons' heat and a film's interfaces are left out.", "known_error": "It usually reads low, and it failed its check on films. For about 55 bulk oxide glasses at room temperature, it gave a median 0.8 of the measured value, and 0.65 to 1.1 for eight in ten. About a quarter of those were measured as diffusivities, which we multiplied by our own heat capacities. For 19 oxide and nitride films the median was 0.8 too, but that range was 0.5 to 1.6, and it predicted the changes between one laboratory's films no better than assuming none. In–Zn and In–Ga–Zn oxides read 0.45 to 0.75, and no oxide of Hf or Zr could be checked. Other temperatures are nearly unchecked, and the cold values can be much lower still, as Si₃N₄'s was at 100 K.", "at_300_k_w_per_m_k": 0.782, "along_x_y_and_z_at_300_k_w_per_m_k": [0.766, 0.773, 0.808], "by_temperature_w_per_m_k": {"100 K": 0.394, "150 K": 0.543, "200 K": 0.648, "250 K": 0.724, "300 K": 0.782, "400 K": 0.863, "500 K": 0.914, "600 K": 0.948}}, "dielectric_response": {"method": "Perturbation theory in r²SCAN+rVV10 by our DFT code, on a shifted 2×2×2 mesh, with the ions' part from the harmonic modes at Γ. One soft mode can dominate that part in a cell.", "known_error": "These weren't themselves checked against measurements. In 356 oxide cells both constants were a median 2% above those of a method in VASP, whose static constant erred by about 25% against measured oxides. That one was 1.6 to 1.8 times too high for five of nine films with much La or Zr, and only 0.4 to 0.6 of the four highest measured constants, those of Nb₂O₅, SrTa₂O₆, LaLuO₃ and a bismuth borate.", "electronic_dielectric_constant": 2.08, "static_dielectric_constant": 3.81, "mean_born_charges_e": {"Al": 2.72, "O": -1.56, "P": 3.46, "Si": 3.18}}, "run_times": ["r²SCAN+rVV10 relaxation, perturbation theory with a field and Allen–Feldman sums in our DFT code (103 atoms): 460 s on 16 vCPUs (AMD EPYC)."]}